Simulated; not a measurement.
{"series": "Scattering at CuAl2(100), ending in Al that lies 1.09 Å above the next layer, of Al, with one point defect in a cell", "what_changes": "the defect", "about": "These values are gathered from the members' own records, and the series may have further members that aren't given here. A pair of members is compared in the methods that have both. The methods disagree on it if two put it in opposite orders, each by more than any stated margin, and it's otherwise too close to tell if one is within that margin. Signs are counted likewise. A percentage is null where the mean size is within the margin. Agreement between methods doesn't show that they're right.", "quantities": [{"quantity": "drift_lost", "methods_and_checks": ["Plane-wave PAW DFT in the DFT code gave the probabilities with which the face reflects each Bloch state at the Fermi level of a half-infinite crystal into each other one. Boltzmann's equation then gave what that costs a current along the face, with the crystal's own band velocities and one mean free path for all states. Nothing is fitted. Structures were relaxed in r²SCAN (with rVV10 under a sheet), in cells about 1 nm wide, but for steps and ordered layers. A learned potential first relaxed any defects and roughness, and annealed or melted any cover that was laid at random, which may have ordered. All methods share those structures. Faces and their endings were chosen by their geometry, and not by their energies. drift_lost is 0 for a face that keeps every electron's velocity along it, and 1 for a diffuse one, and it passes 1 where electrons are turned back. One minus it is the specularity that gives a thick film the same resistivity under Fuchs' boundary condition on this crystal's own Fermi surface. That isn't the one that the free-electron formula would fit, nor the share that keeps its wavevector. The added resistivity times the thickness is for one such face on a film that is much thicker than the mean free path, and doesn't depend on that path. Both are means over the current's directions in the face, unless one is named. A point defect's cross-section is the rise in drift_lost over the flat bare face's, times the area for each defect. The atoms are frozen. Left out are roughness on scales beyond the cell, any conduction by surface states or by a covering layer itself, collisions while an electron lingers at the face, and a thin film's own quantised bands. This method missed its lab check. The main method differed from 14 measured rises in resistivity of thin single-crystal films, of 6 elemental metals, by a factor of 1.8 on average (all too low), with a guessed roughness or cover and the other face diffuse. In the one magnet it was over fourfold too low. It differed from 12 measured effects of covering or roughening a face by a factor of 2.0 on average, and on differences between one metal's covers did hardly better than predicting none. Nearly all of those measurements are from one laboratory. No compound has a firm check. Earlier calculations of scattering at faces missed too. For adsorbates in eight small cells, a cutoff of 570 eV, a thicker slab and a denser self-consistent mesh each moved drift_lost by at most 1.5%, four times the summed k-points by at most 3% (but one bare face's by 7%), and a deeper and finer relaxation by at most 6%. Cells 1.5 times as wide moved it by at most 3% for four rough faces and by +13% for an oxidised one, and raised four lone adsorbates' cross-sections by 0 to 23%. A smearing of 0.2 eV can itself change a face's reflections. Quantum wave packets, in tight-binding models fitted to DFT, were run on wide unrelaxed films 4 to 10 nm thick, with a lifetime of 15 fs. Their rise over the bulk's resistivity was the following multiple of this model's for the same finite film: 1.07 to 1.4 for rough Cu(111) and Cu(100), 1.4 to 1.6 for rough Rh(111), 1.6 to 2.4 for rough Mo(100), 0.8 to 0.9 for flat Cu(111), 1.2 to 1.3 for flat Rh(111), and 1.6 to 1.9 for flat Mo(100). On flat Cu(100) they gave a rise of 2 to 4%, where this model gives under 0.5%."], "members": [{"member": "flat and bare", "note": "In this cell the flat bare face is reconstructed, with its outermost atoms 0.49 Å rms off the crystal's period. It may differ in another cell or when warm.", "r²SCAN": 0.468, "PBEsol": 0.465, "LAK": 0.481}, {"member": "one adsorbed C in the cell", "note": "It has one in each 115 Å². In this cell the flat bare face is reconstructed, with its outermost atoms 0.49 Å rms off the crystal's period. It may differ in another cell or when warm. Even the face's atoms over 4.8 Å from the defect moved by 0.35 Å rms, so its cross-section may include a change of the whole cell's reconstruction, and not be a lone defect's.", "r²SCAN": 0.675, "PBEsol": 0.671, "LAK": 0.684}, {"member": "one adsorbed Cl in the cell", "note": "It has one in each 115 Å². In this cell the flat bare face is reconstructed, with its outermost atoms 0.49 Å rms off the crystal's period. It may differ in another cell or when warm. Even the face's atoms over 4.8 Å from the defect moved by 0.52 Å rms, so its cross-section may include a change of the whole cell's reconstruction, and not be a lone defect's.", "r²SCAN": 0.475, "PBEsol": 0.465, "LAK": 0.489}, {"member": "one adsorbed F in the cell", "note": "It has one in each 115 Å². In this cell the flat bare face is reconstructed, with its outermost atoms 0.49 Å rms off the crystal's period. It may differ in another cell or when warm.", "r²SCAN": 0.474, "PBEsol": 0.463, "LAK": 0.488}, {"member": "one adsorbed H in the cell", "note": "It has one in each 115 Å². In this cell the flat bare face is reconstructed, with its outermost atoms 0.49 Å rms off the crystal's period. It may differ in another cell or when warm.", "r²SCAN": 0.47, "PBEsol": 0.462, "LAK": 0.484}, {"member": "one adsorbed N in the cell", "note": "It has one in each 115 Å². In this cell the flat bare face is reconstructed, with its outermost atoms 0.49 Å rms off the crystal's period. It may differ in another cell or when warm. Even the face's atoms over 4.8 Å from the defect moved by 0.41 Å rms, so its cross-section may include a change of the whole cell's reconstruction, and not be a lone defect's. Its own record has a further doubt.", "r²SCAN": 0.69, "PBEsol": 0.7, "LAK": 0.694}, {"member": "one adsorbed O in the cell", "note": "It has one in each 115 Å². In this cell the flat bare face is reconstructed, with its outermost atoms 0.49 Å rms off the crystal's period. It may differ in another cell or when warm. Even the face's atoms over 4.8 Å from the defect moved by 0.52 Å rms, so its cross-section may include a change of the whole cell's reconstruction, and not be a lone defect's.", "r²SCAN": 0.637, "PBEsol": 0.632, "LAK": 0.644}], "agreement": {"margin": 0.02, "all methods": {"on_each_member's_sign": {"agree": 7, "disagree": 0}, "on_each_pair's_order": {"agree": 14, "disagree": 0, "too_close_to_tell": 7}}, "PBEsol against r²SCAN": {"on_each_member's_sign": {"agree": 7, "disagree": 0}, "on_each_pair's_order": {"agree": 14, "disagree": 0, "too_close_to_tell": 7}, "mean_difference": -0.00443, "mean_absolute_difference_as_percent_of_the_mean_size": 1.3, "mean_absolute_difference_in_changes_between_members_as_percent_of_their_mean_size": 6.5}, "LAK against r²SCAN": {"on_each_member's_sign": {"agree": 7, "disagree": 0}, "on_each_pair's_order": {"agree": 14, "disagree": 0, "too_close_to_tell": 7}, "mean_difference": 0.0107, "mean_absolute_difference_as_percent_of_the_mean_size": 1.9, "mean_absolute_difference_in_changes_between_members_as_percent_of_their_mean_size": 4.0}}}]}